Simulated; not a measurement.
{"formula": "K4SrU3O12", "space_group": "Im-3m", "property": "surface energy and band edges", "of": {"face": "(3 1 0)", "terminations": ["O, with 2 K (out of K2SrUO2) at 0.45 Å, 2 O (out of 3 O) at 1.18 Å and K2U2O2 at 1.83 Å beneath it as cut", "O (out of 3 O), with O at 0.23 Å, SrUO2 (out of K2SrUO2) at 0.69 Å, 3 O at 1.40 Å and K2U2O2 at 2.06 Å beneath it as cut"]}, "method": {"name": "r²SCAN on a slab", "program": "dft"}, "notes": ["The cut isn't flat, but goes round some atoms.", "The cut breaks 26.7 K–O (3.08 to 3.09 Å), 3.3 Sr–O (2.42 Å) and 3.3 U–O (2.18 Å) bonds per nm², for the two new faces together.", "The slab's two sides differ, so its energy and stress are their means, and any pair of numbers is in the order of the terminations.", "The slab is bare and stoichiometric. A learned potential (PET-OMat) chose its cut.", "The values leave out spin–orbit coupling.", "The remaining notes are on the crystal's structure and ground state.", "Where empty 5f levels set the gap, that in r²SCAN can be far narrower than a hybrid functional's, and we haven't tested it against measurement.", "With spin–orbit coupling a gap in r²SCAN is usually too narrow, so it needn't be nearer the real one than the gap without."], "caution": "Some of these results are doubtful; see the notes after them.", "values": {"mean_surface_energy_J_per_m2": null, "ionisation_energy_eV": null, "electron_affinity_eV": null}, "structure": {"cell": {"a": 8.702}, "sites": [["K", "8c", 0.25, 0.25, 0.25], ["Sr", "2a", 0, 0, 0], ["U", "6b", 0, 0.5, 0.5], ["O", "12d", 0.25, 0, 0.5], ["O", "12e", 0.2785, 0, 0]], "relaxed_in": "r²SCAN", "starting_structure": "a measured one from the Crystallography Open Database", "slab": {"atoms": 120, "thickness_A": 16.5, "surface_cell": {"a": 8.7, "b": 14.43, "gamma": 107.5}}}, "ground_state": {"method": "r²SCAN", "program": "dft", "energy_above_hull_meV_per_atom": 0, "magnetic_order": "none"}, "notes_on_the_results": {"notes": ["As cut, the slab has an electric field inside, from a polar cut or from charge that passes between its sides, and it wasn't relaxed. Another termination of this face needn't have one. Such a field tilts a slab's levels, and makes its energy depend on its thickness. So its figures are unreliable, and none is given as a value."], "on_the_method": {"known_error": "None applies, since it gives no value."}}, "run_times": {"this_property": ["The learned potential PET-OMat, first guess at the structure, which DFT may not use (20 atoms): 9 s on 4 vCPUs (AMD EPYC).", "The learned potential PET-OMat, screening and relaxations of candidate slabs, 5 runs (at most 128 atoms): from 1.9 min (1 face) to 7.2 min (8 faces) on 16 vCPUs, summing to 21 min.", "r²SCAN single point, 22 runs: from 19 s (20 atoms, 78 k-points) to 12 min (100 atoms, 40 k-points, cell with vacuum) on 16 vCPUs (AMD EPYC), summing to 62 min.", "r²SCAN single point, 6 runs: from 13 s (20 atoms, 54 k-points) to 54 s (60 atoms, 4 k-points, cell with vacuum) on 4 vCPUs (AMD EPYC), summing to 2.8 min.", "r²SCAN relaxation in a fixed cell, 5 runs (cell with vacuum): from 28 s (60 atoms, 4 k-points, 5 steps) to 2.1 min (120 atoms, 2 k-points, 9 steps) on 16 vCPUs (AMD EPYC), summing to 5.4 min.", "r²SCAN single point with band energies, 2 runs (100 atoms, 9 k-points, cell with vacuum): 74 s (bands at 10 k-points) and 1.7 min (bands at 16 k-points) on 16 vCPUs (AMD EPYC).", "r²SCAN single point with band energies (20 atoms, 3×3×3 k-mesh, bands at 1 k-point): 10 s on 4 vCPUs (AMD EPYC).", "HSE06 single point with band energies (20 atoms, 3×3×3 k-mesh, bands at 1 k-point): 39 s on 16 vCPUs (AMD EPYC).", "HSE06 single point, 2 runs (60 atoms, 4 k-points, cell with vacuum): 14 to 43 min each on 16 vCPUs (AMD EPYC).", "Together these used 40 vCPU-hours.", "These runs were for 9 cuts of its faces together."]}}